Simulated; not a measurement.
{"material": "amorphous Zn₇₃Hf₂₀Ga₇ oxide", "nominal_atomic_percent": {"Ga": 3.13, "Hf": 8.95, "O": 55.26, "Zn": 32.66}, "how_its_cells_were_made": "The learned potential PET-MAD-S 1.6 cooled 6 melts of about 100 atoms (starting temperature 3700 to 4400 K) at 81 to 96 K/ps, with its pressure corrected to DFT's, to 45% of their starting temperature, and then to 300 K in a few ps. VASP, in r²SCAN+rVV10 without spin, then relaxed each glass's atoms and volume at 0 K. Springs kept the hot anions from pairing. So fast a quench leaves more disorder than a real glass has, and the composition may really crystallise or unmix.", "cell": "Number 2 of 6. One cell's values scatter about the glass's.", "atoms_in_the_cell": {"Ga": 2, "Hf": 9, "O": 54, "Zn": 33}, "structure": {"method": "A learned potential's quench, last relaxed in r²SCAN+rVV10 by our DFT code.", "cubic_cell_side_angstrom": 10.756, "positions_angstrom": {"Ga": [[6.1, 4.02, 10.54], [3.33, 9.74, 1.98]], "Hf": [[4.18, 2.84, 5.38], [1.67, 4.68, 4.14], [10.23, 9.43, 10.41], [6.93, 9.97, 10.43], [2.02, 6.64, 0.77], [9.58, 2.74, 3.58], [9.01, 5.78, 5.46], [8.38, 10.66, 2.77], [0.3, 6.74, 8.73]], "O": [[7.26, 6.82, 5.37], [0.06, 8.83, 8.53], [5.97, 10.74, 8.93], [4.65, 3.13, 9.83], [7.17, 0.47, 1.22], [0.92, 10.68, 0.01], [9.56, 9.37, 1.58], [2.24, 2.57, 0.73], [5.91, 8.45, 0.47], [4.68, 1.55, 3.51], [6.37, 5.72, 9.96], [6.38, 3.89, 1.63], [2.82, 10.66, 8.55], [3.2, 7.53, 10.0], [7.43, 2.95, 9.71], [0.35, 7.53, 10.71], [2.47, 8.09, 2.04], [5.31, 6.43, 3.32], [9.67, 1.38, 1.9], [8.4, 9.58, 6.29], [1.28, 5.4, 2.22], [3.8, 5.46, 0.79], [0.83, 2.9, 3.31], [10.08, 0.0, 4.13], [6.09, 3.52, 4.68], [4.54, 9.18, 3.26], [0.2, 0.87, 7.18], [8.77, 4.55, 3.7], [9.56, 3.76, 0.98], [9.38, 5.69, 9.38], [7.83, 1.57, 3.81], [3.85, 10.56, 0.45], [1.43, 5.17, 9.95], [3.48, 3.82, 3.52], [8.27, 8.54, 9.63], [2.59, 6.4, 4.75], [2.14, 0.22, 2.8], [9.96, 7.36, 4.27], [1.78, 6.56, 7.46], [10.27, 3.17, 8.47], [1.1, 9.16, 5.75], [8.91, 0.27, 9.93], [3.09, 0.85, 5.48], [7.45, 9.03, 3.41], [5.15, 1.86, 6.91], [4.61, 4.69, 6.3], [2.24, 3.54, 5.92], [8.02, 4.53, 6.67], [9.8, 2.61, 5.48], [8.0, 6.74, 1.54], [9.79, 6.92, 7.05], [5.47, 9.82, 6.04], [0.21, 5.14, 5.39], [7.97, 1.48, 7.16]], "Zn": [[10.48, 4.19, 10.07], [8.55, 1.96, 0.34], [4.93, 6.85, 10.49], [8.0, 6.7, 10.35], [9.53, 1.38, 8.47], [3.06, 5.48, 6.77], [6.82, 8.63, 5.24], [7.42, 2.86, 5.91], [9.96, 9.05, 5.11], [4.65, 10.65, 4.47], [5.9, 5.5, 5.11], [8.14, 4.88, 1.91], [3.03, 2.07, 2.53], [1.54, 10.74, 4.69], [3.67, 7.48, 3.65], [1.02, 7.18, 5.68], [8.45, 4.16, 8.43], [9.43, 0.71, 5.93], [6.78, 0.02, 7.05], [0.52, 0.41, 1.85], [9.26, 7.69, 2.58], [4.02, 0.24, 7.12], [8.86, 8.47, 7.76], [6.28, 2.46, 3.0], [4.71, 4.86, 2.41], [0.76, 3.63, 1.48], [3.05, 4.03, 10.34], [5.84, 2.02, 8.71], [3.48, 9.32, 9.75], [1.24, 10.05, 7.52], [6.3, 7.8, 2.33], [2.52, 0.99, 10.33], [0.57, 2.88, 6.74]]}}, "density": {"method": "The volume that VASP's r²SCAN+rVV10 gave after the learned potential's quench.", "known_error": "It was 4% from the measured density (root mean square) in 45 oxide glasses and dense films.", "g_per_cm3": 6.36}, "thermal_conductivity": {"method": "Calculated by the harmonic theory of Allen and Feldman, in r²SCAN+rVV10 without spin, by our plane-wave PAW DFT code. That relaxed the cell's atoms again at its volume, to 0.003 eV/Å, and found its force constants by perturbation theory, at 500 eV and Γ. They were interpolated to 4×4×4 wavevectors, with the long-ranged forces of the Born charges. A mode's diffusivity sums its couplings to the others by the heat flux, and we gave that sum's delta function a Gaussian's standard deviation of 0.96 meV, which is four spacings of the lower half of the modes. The modes have Bose–Einstein statistics, and the structure is frozen at every temperature. Anharmonicity, the long free paths of sound waves, any electrons' heat and a film's interfaces are left out.", "known_error": "It usually reads low, and it failed its check on films. For about 55 bulk oxide glasses at room temperature, it gave a median 0.8 of the measured value, and 0.65 to 1.1 for eight in ten. About a quarter of those were measured as diffusivities, which we multiplied by our own heat capacities. For 19 oxide and nitride films the median was 0.8 too, but that range was 0.5 to 1.6, and it predicted the changes between one laboratory's films no better than assuming none. In–Zn and In–Ga–Zn oxides read 0.45 to 0.75, and no oxide of Hf or Zr could be checked. Other temperatures are nearly unchecked, and the cold values can be much lower still, as Si₃N₄'s was at 100 K.", "cautions": ["Some of these results are doubtful; see the notes after them."], "at_300_k_w_per_m_k": 0.708, "along_x_y_and_z_at_300_k_w_per_m_k": [0.671, 0.734, 0.72], "by_temperature_w_per_m_k": {"100 K": 0.403, "150 K": 0.525, "200 K": 0.609, "250 K": 0.668, "300 K": 0.708, "400 K": 0.758, "500 K": 0.784, "600 K": 0.8}, "notes_on_the_results": {"cautions": ["In this cell, the Bragg reflections are near or over our limit for a glass, so there may be some crystalline order."]}}, "dielectric_response": {"method": "Perturbation theory in r²SCAN+rVV10 by our DFT code, on a shifted 2×2×2 mesh, with the ions' part from the harmonic modes at Γ. One soft mode can dominate that part in a cell.", "known_error": "These weren't themselves checked against measurements. In 356 oxide cells both constants were a median 2% above those of a method in VASP, whose static constant erred by about 25% against measured oxides. That one was 1.6 to 1.8 times too high for five of nine films with much La or Zr, and only 0.4 to 0.6 of the four highest measured constants, those of Nb₂O₅, SrTa₂O₆, LaLuO₃ and a bismuth borate.", "electronic_dielectric_constant": 3.97, "static_dielectric_constant": 15.0, "mean_born_charges_e": {"Ga": 2.74, "Hf": 4.74, "O": -2.17, "Zn": 2.09}}, "run_times": ["r²SCAN+rVV10 relaxation, perturbation theory with a field and Allen–Feldman sums in our DFT code (98 atoms): 683 s on 16 vCPUs (AMD EPYC)."]}